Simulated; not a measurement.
{"subject": "A step of wet etching: the Si–C bond of SiF₃–CH₃, attacked in water by HF₂⁻, with 1 further water molecule", "context": "The cluster is a free molecule that stands for one site of a low-k organosilicate, with no lattice to hold it. The etchant is met in buffered and dilute HF. Clusters and etchants are crossed systematically, so this needn't be a workable etch, and one step's rate isn't a film's etch rate.", "cluster_smiles": "F[Si:1](F)(F)[CH3:2]", "etchant_smiles": "[F-:3].F", "numbered_atoms": "1 is the centre, 2 leaves it, and 3 or an atom like it attacks. Protons on N, O, S and halogens are free to move, so the names are of the starting forms.", "total_charge": -1, "method": {"search": "A learned potential (OrbMol-v2), with a correction for the solvent that we fitted to DFT, searched at random for the complexes, intermediates and saddles, with protons passing directly or by way of the other molecules. It kept only paths on which the named etchant breaks the named bond, though a water may bind the centre too, and which leave the cluster's other bonds whole. So an attack by another of the molecules, on another bond or on a capping group may be faster. Most of that search ran on a quicker network that we taught to copy the potential, which then refined the lowest. All structures are closed shells, so no path by way of radicals, or of the solid's own electrons and holes, was searched.", "structures_and_vibrations": "B3LYP-D4 in PySCF, in a C-PCM continuum of water with SMD's radii (but at least 2 Å for metals), then converged the lowest candidates, followed each saddle downhill to both its ends by relaxations in short steps, and gave the vibrations, by differences of its forces. Its basis is def2-SVP on H to F, and def2-TZVP on heavier atoms without the main groups' f functions, with diffuse functions on N, chalcogens and halogens. Every structure, vibration and energy here is from DFT or beyond. ", "energies": "Final energies are single points by PySCF, in the def2-TZVPD basis with density fitting, in SMD's continuum of water at 25 °C, with SMD18's radii for Br and I and at least 2 Å for each metal. Elements past Kr have def2's scalar-relativistic core potentials, and there is no other relativity, no spin–orbit coupling and no counterpoise correction. The second continuum is C-PCM, with 1.2 times the van der Waals radii (1.32 Å for H, and at least 2.4 Å for metals) and no surface tensions. The values in a vacuum are on the same structures. There most ions with two or more negative charges don't bind their last electrons, which only the basis holds in. CCSD(T) is a composite estimate of its basis limit in a vacuum, with ωB97M-V's solvation energy added: Hartree–Fock in quadruple zeta, MP2's correlation extrapolated from triple and quadruple zeta (both by PySCF), and Psi4's DLPNO-CCSD(T) less its local MP2 in triple zeta, with its normal cut-offs, but for a tight one on pairs and looser ones on triples. The bases are jun-cc-pV(n+d)Z for H, B to F and Al to Cl, cc-pwCVnZ for the d block, and aug-cc-pwCVnZ less its highest diffuse shell for the heavier p block, with core potentials from Cu on. The d block's outer cores and the heavier p block's d shells are correlated, and other cores are frozen. On 14 small reactions of ours, the local approximation was 0.014 eV (0.6% of their mean size) from canonical CCSD(T) on average, and at most 0.04 eV (3%), and bound every complex a little too weakly.", "charges_and_bond_orders": "Charges, Wiberg's bond orders (both in intrinsic atomic orbitals) and frontier levels are ωB97M-V's in SMD. Atoms are numbered by their lines in that point's own structure, and angles are in degrees.", "free_energies": "A free energy adds to each method's energy the zero-point and thermal terms of a rigid rotor and harmonic oscillator, with Grimme's free-rotor entropy for soft modes, at 1 mol/L. Each state is the lowest arrangement that was found for it, with no symmetry number or entropy of conformers, so values are for one bond. Changes of conformer and of hydrogen bonds, the moves of protons away from an intermediate's centre or within the reactants' and products' complexes, and a metal's uptake of water are all taken to be fast.", "barriers_and_rates": "The barrier is the largest rise in free energy along the path, from the separate reactants, their complex, or any intermediate that is reached before that rise's top. B3LYP-D4, with estimated thermal terms, judges which minima off the path are so reached. But where such a minimum seemed deep enough to raise the barrier, and its way in lay within about 30 kJ/mol of that top, ωB97M-V at 25 °C settles it for all methods. Every method's barrier is along the path that is lowest by ωB97M-V, which needn't be its own lowest. Rates are Eyring's, with no tunnelling or recrossing. The continuum is that of pure water at 25 °C at every temperature, which is a rough stand-in for a hot or concentrated bath, and its own entropy is counted in the energy. Bringing molecules together costs a gas's entropy here, so a barrier from the separate reactants probably grows too fast with temperature, by roughly 15 kJ/mol in 100 K, and these rates give no reliable activation energy."}, "known_errors": "These calculations missed their check against measurements, in every method. On 31 measured rates of molecules in water, ωB97M-V's barriers are 13 kJ/mol (17%) off on average, which is over a hundredfold in rate. It orders 49 of 53 clearly different pairs of molecules' rates rightly, but its differences are about as far off as the measured ones are large. Against 19 etch rates of Si, Ge and their compounds, each taken as one site's barrier, it's 27 kJ/mol (30%) off, and orders only 16 of 21 clear pairs rightly, so it doesn't predict selectivities. Its 22 activation energies are 30 kJ/mol (51%) too low on average. No molecule tested an oxidation, fluoride's attack on Si, or any bond of Si or Ge but Si–O, and nothing tested HfO₂, ZrO₂, a low-k film or any III–V compound but AlN. The continuum alone hydrates a small ion too weakly, so with few waters the separate reactants lie too high, by tens of kJ/mol where there are none, and the levels above them are too low. The barrier can still be much higher, with so little water to carry a proton or hydrate the group that leaves. In our own tests, three new searches in place of the one, with an earlier and less thorough way of following them up, moved 102 barriers by 4 kJ/mol (6%) on average, 13 of them by over 10, and by at most 26. Converging and vibrating the structures again in a triple-zeta basis on every atom moved 21 smaller cases' barriers by 1.2 kJ/mol (1.4%) on average, and by at most 4. The forces leave out the grid's response. Adding it, on a finer grid, moved 34 structures' free energies by 0.3 kJ/mol on average (0.4% of a typical barrier), and by at most 3.", "separate_reactants": {"about": "The zero of every level is the cluster alone at 1 mol/L, and the etchant together with its waters at 1 mol/L, each in the continuum.", "cluster": {"centre": "Si2", "centre's_charge": 2.04, "centre's_neighbours": [{"atoms": "Si2–C1", "group": "CH₃, which leaves", "length_ang": 1.815, "bond_order": 0.85, "charge": -0.97}, {"atoms": "Si2–F3", "group": "F", "length_ang": 1.599, "bond_order": 0.65, "charge": -0.57, "hydrogen_bonds_accepted": 0, "angle_from_the_leaving_atom": 113}, {"atoms": "Si2–F4", "group": "F", "length_ang": 1.599, "bond_order": 0.65, "charge": -0.57, "hydrogen_bonds_accepted": 0, "angle_from_the_leaving_atom": 113}, {"atoms": "Si2–F5", "group": "F", "length_ang": 1.599, "bond_order": 0.65, "charge": -0.57, "hydrogen_bonds_accepted": 0, "angle_from_the_leaving_atom": 113}], "highest_filled_eV": -12.514, "lowest_empty_eV": 0.85}, "etchant_with_its_waters": {"molecules": "HF₂⁻ + H₂O", "highest_filled_eV": -11.22, "imaginary_modes_counted_as_real_per_cm": ["16i"]}}, "mechanism": "associative: the centre takes a new group, and the bond breaks afterwards", "lowest_path_found": [{"point": "the reactants' complex", "molecules": "SiCH₃F₃ + HF₂⁻ + H₂O", "free_energy_at_25_C_kJ_per_mol": {"ωB97M-V": 27.9, "PBE0-D3(BJ)": 32.4, "r²SCAN-D4": 25.6, "LC-ωPBE-D3(BJ)": 33.3, "CCSD(T)": 30.3, "ωB97M-V in C-PCM": 31.1}, "energy_without_thermal_terms_by_ωB97M-V_kJ_per_mol": -16.8, "centre": "Si2", "centre's_charge": 2.01, "centre's_neighbours": [{"atoms": "Si2–C5", "group": "CH₃, which leaves", "length_ang": 1.818, "bond_order": 0.85, "charge": -0.96}, {"atoms": "Si2–F1", "group": "F", "length_ang": 1.598, "bond_order": 0.65, "charge": -0.57, "hydrogen_bonds_accepted": 0, "angle_from_the_leaving_atom": 117}, {"atoms": "Si2–F3", "group": "F", "length_ang": 1.612, "bond_order": 0.63, "charge": -0.59, "hydrogen_bonds_accepted": 0, "angle_from_the_leaving_atom": 109}, {"atoms": "Si2–F4", "group": "F", "length_ang": 1.599, "bond_order": 0.65, "charge": -0.57, "hydrogen_bonds_accepted": 0, "angle_from_the_leaving_atom": 116}], "imaginary_modes_counted_as_real_per_cm": ["39i"]}, {"point": "saddle 1", "what": "Between the two ends of its descents, Si2–F6 forms and H13 moves from F6 to F7.", "unstable_mode_per_cm": "84i", "that_mode_mostly_changes": ["Si2–F6"], "free_energy_at_25_C_kJ_per_mol": {"ωB97M-V": 30.2, "PBE0-D3(BJ)": 35.9, "r²SCAN-D4": 28.0, "LC-ωPBE-D3(BJ)": 37.0, "CCSD(T)": 34.4, "ωB97M-V in C-PCM": 35.4}, "energy_without_thermal_terms_by_ωB97M-V_kJ_per_mol": -17.9, "centre": "Si2", "centre's_charge": 1.99, "centre's_neighbours": [{"atoms": "Si2–C5", "group": "CH₃, which leaves", "length_ang": 1.828, "bond_order": 0.84, "charge": -0.95}, {"atoms": "Si2–F1", "group": "F", "length_ang": 1.629, "bond_order": 0.6, "charge": -0.6, "hydrogen_bonds_accepted": 0, "angle_from_the_leaving_atom": 104}, {"atoms": "Si2–F3", "group": "F", "length_ang": 1.604, "bond_order": 0.65, "charge": -0.58, "hydrogen_bonds_accepted": 0, "angle_from_the_leaving_atom": 119}, {"atoms": "Si2–F4", "group": "F", "length_ang": 1.604, "bond_order": 0.65, "charge": -0.58, "hydrogen_bonds_accepted": 0, "angle_from_the_leaving_atom": 119}, {"atoms": "Si2–F6", "group": "F", "length_ang": 2.448, "bond_order": 0.13, "charge": -0.63, "hydrogen_bonds_accepted": 1, "angle_from_the_leaving_atom": 84}], "other_changing_bonds": [{"atoms": "F6–H13", "length_ang": 1.149, "bond_order": 0.4}, {"atoms": "F7–H13", "length_ang": 1.134, "bond_order": 0.42}]}, {"point": "intermediate 1", "what": "an adduct", "molecules": "SiCH₃F₄⁻ + HF + H₂O", "free_energy_at_25_C_kJ_per_mol": {"ωB97M-V": 2.9, "PBE0-D3(BJ)": 9.3, "r²SCAN-D4": 3.8, "LC-ωPBE-D3(BJ)": 9.2, "CCSD(T)": 3.8, "ωB97M-V in C-PCM": 2.2}, "energy_without_thermal_terms_by_ωB97M-V_kJ_per_mol": -52.7, "centre": "Si2", "centre's_charge": 1.96, "centre's_neighbours": [{"atoms": "Si2–C5", "group": "CH₃, which leaves", "length_ang": 1.861, "bond_order": 0.78, "charge": -0.95}, {"atoms": "Si2–F1", "group": "F", "length_ang": 1.761, "bond_order": 0.45, "charge": -0.63, "hydrogen_bonds_accepted": 1, "angle_from_the_leaving_atom": 92}, {"atoms": "Si2–F3", "group": "F", "length_ang": 1.649, "bond_order": 0.59, "charge": -0.61, "hydrogen_bonds_accepted": 0, "angle_from_the_leaving_atom": 121}, {"atoms": "Si2–F4", "group": "F", "length_ang": 1.706, "bond_order": 0.51, "charge": -0.66, "hydrogen_bonds_accepted": 0, "angle_from_the_leaving_atom": 96}, {"atoms": "Si2–F7", "group": "F", "length_ang": 1.647, "bond_order": 0.59, "charge": -0.61, "hydrogen_bonds_accepted": 0, "angle_from_the_leaving_atom": 121}], "imaginary_modes_counted_as_real_per_cm": ["8i"]}, {"point": "saddle 2", "what": "Between the two ends of its descents, Si2–F7 forms, Si2–C5 breaks, H12 moves from F7 to O8 and H13 moves from O8 to C5.", "unstable_mode_per_cm": "1153i", "that_mode_mostly_changes": ["O8–H13", "C5–H13"], "free_energy_at_25_C_kJ_per_mol": {"ωB97M-V": 120.5, "PBE0-D3(BJ)": 131.1, "r²SCAN-D4": 107.5, "LC-ωPBE-D3(BJ)": 132.1, "CCSD(T)": 133.3, "ωB97M-V in C-PCM": 129.0}, "energy_without_thermal_terms_by_ωB97M-V_kJ_per_mol": 58.8, "centre": "Si2", "centre's_charge": 1.96, "centre's_neighbours": [{"atoms": "Si2–C5", "group": "CH₃, which leaves", "length_ang": 2.153, "bond_order": 0.43, "charge": -0.96}, {"atoms": "Si2–F1", "group": "F", "length_ang": 1.704, "bond_order": 0.5, "charge": -0.66, "hydrogen_bonds_accepted": 0, "angle_from_the_leaving_atom": 88}, {"atoms": "Si2–F3", "group": "F", "length_ang": 1.699, "bond_order": 0.52, "charge": -0.65, "hydrogen_bonds_accepted": 0, "angle_from_the_leaving_atom": 177}, {"atoms": "Si2–F4", "group": "F", "length_ang": 1.706, "bond_order": 0.5, "charge": -0.66, "hydrogen_bonds_accepted": 0, "angle_from_the_leaving_atom": 92}, {"atoms": "Si2–F6", "group": "F", "length_ang": 1.697, "bond_order": 0.51, "charge": -0.65, "hydrogen_bonds_accepted": 0, "angle_from_the_leaving_atom": 86}, {"atoms": "Si2–F7", "group": "F", "length_ang": 1.738, "bond_order": 0.47, "charge": -0.64, "hydrogen_bonds_accepted": 0, "angle_from_the_leaving_atom": 93}], "other_changing_bonds": [{"atoms": "C5–H13", "length_ang": 1.421, "bond_order": 0.33}, {"atoms": "O8–H13", "length_ang": 1.194, "bond_order": 0.45}]}, {"point": "the products' complex", "molecules": "SiF₅⁻ + CH₄ + H₂O", "free_energy_at_25_C_kJ_per_mol": {"ωB97M-V": -118.3, "PBE0-D3(BJ)": -102.7, "r²SCAN-D4": -119.9, "LC-ωPBE-D3(BJ)": -105.3, "CCSD(T)": -125.5, "ωB97M-V in C-PCM": -116.7}, "energy_without_thermal_terms_by_ωB97M-V_kJ_per_mol": -168.9, "centre": "Si2", "centre's_charge": 2.1, "centre's_neighbours": [{"atoms": "Si2–C5", "group": "CH₄, which leaves", "length_ang": 3.972, "bond_order": 0, "charge": -0.67}, {"atoms": "Si2–F1", "group": "F", "length_ang": 1.628, "bond_order": 0.6, "charge": -0.6, "hydrogen_bonds_accepted": 0}, {"atoms": "Si2–F3", "group": "F", "length_ang": 1.628, "bond_order": 0.6, "charge": -0.6, "hydrogen_bonds_accepted": 0}, {"atoms": "Si2–F4", "group": "F", "length_ang": 1.673, "bond_order": 0.55, "charge": -0.64, "hydrogen_bonds_accepted": 0}, {"atoms": "Si2–F6", "group": "F", "length_ang": 1.696, "bond_order": 0.52, "charge": -0.62, "hydrogen_bonds_accepted": 1}, {"atoms": "Si2–F7", "group": "F", "length_ang": 1.629, "bond_order": 0.6, "charge": -0.6, "hydrogen_bonds_accepted": 0}]}], "barrier": {"at_25_C_kJ_per_mol": {"ωB97M-V": 120.5, "PBE0-D3(BJ)": 131.1, "r²SCAN-D4": 107.5, "LC-ωPBE-D3(BJ)": 132.1, "CCSD(T)": 133.3, "ωB97M-V in C-PCM": 129.0}, "range_over_the_methods_kJ_per_mol": 25.8, "that_range_as_percent_of_ωB97M-V's_barrier": 21, "by_ωB97M-V_it_runs": "from the separate reactants to saddle 2", "its_parts_by_ωB97M-V_kJ_per_mol": {"energy_in_a_vacuum": 89.2, "the_continuum": -30.3, "zero_point_energy": 6.0, "thermal_enthalpy": -3.2, "minus_T_times_entropy": 58.9}, "the_same_rise_by_the_structures'_B3LYP-D4_kJ_per_mol": 150.5}, "rates": [{"celsius": 25, "barrier_by_ωB97M-V_kJ_per_mol": 120.5, "log10_of_the_rate_per_second_with_1_mol_per_L_of_etchant": {"ωB97M-V": -8.3, "PBE0-D3(BJ)": -10.2, "r²SCAN-D4": -6.0, "LC-ωPBE-D3(BJ)": -10.3, "CCSD(T)": -10.6, "ωB97M-V in C-PCM": -9.8}, "log10_of_the_dilute_rate_constant_from_the_separate_reactants_by_ωB97M-V_L_per_mol_s": -8.3}, {"celsius": 80, "barrier_by_ωB97M-V_kJ_per_mol": 131.0, "log10_of_the_rate_per_second_with_1_mol_per_L_of_etchant": {"ωB97M-V": -6.5, "PBE0-D3(BJ)": -8.1, "r²SCAN-D4": -4.6, "LC-ωPBE-D3(BJ)": -8.2, "CCSD(T)": -8.4, "ωB97M-V in C-PCM": -7.8}}], "another_path": {"mechanism": "associative: the centre takes a new group, and the bond breaks afterwards", "points": ["the reactants' complex", "saddle 1", "intermediate 1", {"point": "saddle 3", "what": "Between the two ends of its descents, Si2–F6 forms and H12 moves from F6 to O8.", "unstable_mode_per_cm": "141i", "that_mode_mostly_changes": ["F6–H12", "Si2–F6", "O8–H12"], "free_energy_at_25_C_kJ_per_mol": {"ωB97M-V": 55.4, "PBE0-D3(BJ)": 70.0, "r²SCAN-D4": 52.3, "LC-ωPBE-D3(BJ)": 66.6, "CCSD(T)": 66.9, "ωB97M-V in C-PCM": 64.2}, "energy_without_thermal_terms_by_ωB97M-V_kJ_per_mol": -9.0, "note": "By ωB97M-V, with the thermal terms, it lies under a neighbouring minimum, and so is no barrier from that side.", "centre": "Si2", "centre's_charge": 1.91, "centre's_neighbours": [{"atoms": "Si2–C5", "group": "CH₃, which leaves", "length_ang": 1.903, "bond_order": 0.72, "charge": -0.93}, {"atoms": "Si2–F1", "group": "F", "length_ang": 1.709, "bond_order": 0.5, "charge": -0.66, "hydrogen_bonds_accepted": 0, "angle_from_the_leaving_atom": 94}, {"atoms": "Si2–F3", "group": "F", "length_ang": 1.701, "bond_order": 0.53, "charge": -0.65, "hydrogen_bonds_accepted": 0, "angle_from_the_leaving_atom": 170}, {"atoms": "Si2–F4", "group": "F", "length_ang": 1.696, "bond_order": 0.52, "charge": -0.65, "hydrogen_bonds_accepted": 0, "angle_from_the_leaving_atom": 98}, {"atoms": "Si2–F6", "group": "F", "length_ang": 1.97, "bond_order": 0.3, "charge": -0.57, "hydrogen_bonds_accepted": 1, "angle_from_the_leaving_atom": 87}, {"atoms": "Si2–F7", "group": "F", "length_ang": 1.787, "bond_order": 0.43, "charge": -0.63, "hydrogen_bonds_accepted": 1, "angle_from_the_leaving_atom": 91}], "other_changing_bonds": [{"atoms": "F6–H12", "length_ang": 1.262, "bond_order": 0.3}, {"atoms": "O8–H12", "length_ang": 1.111, "bond_order": 0.51}]}, {"point": "intermediate 2", "what": "an adduct", "molecules": "SiCH₃F₅²⁻ + H₃O⁺", "free_energy_at_25_C_kJ_per_mol": {"ωB97M-V": 58.4, "PBE0-D3(BJ)": 73.9, "r²SCAN-D4": 56.1, "LC-ωPBE-D3(BJ)": 70.1, "CCSD(T)": 69.6, "ωB97M-V in C-PCM": 68.7}, "energy_without_thermal_terms_by_ωB97M-V_kJ_per_mol": -9.0, "centre": "Si2", "centre's_charge": 1.9, "centre's_neighbours": [{"atoms": "Si2–C5", "group": "CH₃, which leaves", "length_ang": 1.905, "bond_order": 0.71, "charge": -0.93}, {"atoms": "Si2–F1", "group": "F", "length_ang": 1.709, "bond_order": 0.5, "charge": -0.66, "hydrogen_bonds_accepted": 0, "angle_from_the_leaving_atom": 94}, {"atoms": "Si2–F3", "group": "F", "length_ang": 1.708, "bond_order": 0.5, "charge": -0.66, "hydrogen_bonds_accepted": 0, "angle_from_the_leaving_atom": 95}, {"atoms": "Si2–F4", "group": "F", "length_ang": 1.709, "bond_order": 0.52, "charge": -0.65, "hydrogen_bonds_accepted": 0, "angle_from_the_leaving_atom": 175}, {"atoms": "Si2–F6", "group": "F", "length_ang": 1.845, "bond_order": 0.39, "charge": -0.61, "hydrogen_bonds_accepted": 1, "angle_from_the_leaving_atom": 91}, {"atoms": "Si2–F7", "group": "F", "length_ang": 1.846, "bond_order": 0.39, "charge": -0.61, "hydrogen_bonds_accepted": 1, "angle_from_the_leaving_atom": 92}]}, {"point": "saddle 4", "what": "Between the two ends of its descents, Si2–C5 breaks and H14 moves from O8 to C5.", "unstable_mode_per_cm": "1232i", "that_mode_mostly_changes": ["C5–H14", "O8–H14"], "free_energy_at_25_C_kJ_per_mol": {"ωB97M-V": 124.4, "PBE0-D3(BJ)": 131.6, "r²SCAN-D4": 110.7, "LC-ωPBE-D3(BJ)": 133.1, "CCSD(T)": 137.5, "ωB97M-V in C-PCM": 137.8}, "energy_without_thermal_terms_by_ωB97M-V_kJ_per_mol": 70.9, "centre": "Si2", "centre's_charge": 1.98, "centre's_neighbours": [{"atoms": "Si2–C5", "group": "CH₃, which leaves", "length_ang": 2.069, "bond_order": 0.44, "charge": -0.97}, {"atoms": "Si2–F1", "group": "F", "length_ang": 1.71, "bond_order": 0.51, "charge": -0.66, "hydrogen_bonds_accepted": 0, "angle_from_the_leaving_atom": 179}, {"atoms": "Si2–F3", "group": "F", "length_ang": 1.717, "bond_order": 0.49, "charge": -0.67, "hydrogen_bonds_accepted": 0, "angle_from_the_leaving_atom": 90}, {"atoms": "Si2–F4", "group": "F", "length_ang": 1.717, "bond_order": 0.49, "charge": -0.67, "hydrogen_bonds_accepted": 0, "angle_from_the_leaving_atom": 91}, {"atoms": "Si2–F6", "group": "F", "length_ang": 1.716, "bond_order": 0.49, "charge": -0.67, "hydrogen_bonds_accepted": 0, "angle_from_the_leaving_atom": 90}, {"atoms": "Si2–F7", "group": "F", "length_ang": 1.715, "bond_order": 0.49, "charge": -0.67, "hydrogen_bonds_accepted": 0, "angle_from_the_leaving_atom": 89}], "other_changing_bonds": [{"atoms": "C5–H14", "length_ang": 1.377, "bond_order": 0.38}, {"atoms": "O8–H14", "length_ang": 1.276, "bond_order": 0.38}]}, "the products' complex"], "barrier_at_25_C_kJ_per_mol": {"ωB97M-V": 124.4, "PBE0-D3(BJ)": 131.6, "r²SCAN-D4": 110.7, "LC-ωPBE-D3(BJ)": 133.1, "CCSD(T)": 137.5, "ωB97M-V in C-PCM": 137.8}}, "net_reaction": {"about": "That bond's reaction with the neutral reagent, between separate molecules in the continuum with no explicit water, each at 1 mol/L but for water, which is pure. Against eight measured equilibria, ωB97M-V's net reactions are 28 kJ/mol (109%) too favourable for the four in which HF replaces a borate's OH, and 6 (47%) off on average for the rest. Against the NBS tables (Wagman et al., J. Phys. Chem. Ref. Data 11, Suppl. 2, 1982), ωB97M-V in SMD hydrates a lone HF 14 kJ/mol (43%) too weakly, and a water 4 kJ/mol (16%) too strongly, which by itself makes the side with HF too high.", "smiles": "C[Si](F)(F)F + F >> C + F[Si](F)(F)F", "free_energy_at_25_C_kJ_per_mol": {"ωB97M-V": -93.1, "PBE0-D3(BJ)": -87.0, "r²SCAN-D4": -101.4, "LC-ωPBE-D3(BJ)": -85.7, "CCSD(T)": -99.3, "ωB97M-V in C-PCM": -100.1}, "energy_without_thermal_terms_by_ωB97M-V_kJ_per_mol": -92.0}, "other_saddles_or_held_points": {"about": "These are the structures' own B3LYP-D4 energies, with no thermal terms, above the reactants' complex. None is on the paths above.", "list": [{"between": ["the reactants' complex", "an adduct"], "is_a_saddle": true, "energy_kJ_per_mol": 44.7, "changing_bonds_ang": ["Si–O 2.33", "F–H 1.07", "O–H 1.29"]}, {"between": ["intermediate 1", "an adduct"], "is_a_saddle": true, "energy_kJ_per_mol": 46.5, "changing_bonds_ang": ["Si–F 2.58", "Si–O 1.93", "F–H 1.60"]}, {"between": ["the products' complex", "an adduct"], "is_a_saddle": true, "energy_kJ_per_mol": 117.5, "changing_bonds_ang": ["Si–C 2.20", "C–H 1.35", "F–H 1.19", "F–H 1.54"]}, {"between": ["the products' complex", "an adduct"], "is_a_saddle": true, "energy_kJ_per_mol": 120.4, "changing_bonds_ang": ["Si–C 2.05", "Si–F 2.97", "C–H 1.31", "F–H 1.27"]}]}, "starts_in_the_search": 9489, "doubts": ["Some of these results are doubtful; see the notes after them."], "series": ["Si–CH₃, with OH or F on the centre, in which what changes is the number of F groups on the centre", "SiF₃ bound to an organic group, in which what changes is the group that leaves", "SiF₃ bound to a bridging C, in which what changes is the group that leaves", "SiF₃–CH₃ with each etchant"], "structures_ang": {"the separate cluster": ["C -0.373 -0.771 -0.523", "Si 0.302 0.623 0.422", "F 0.434 0.323 1.987", "F 1.766 1.061 -0.048", "F -0.587 1.948 0.321", "H 0.281 -1.651 -0.417", "H -0.444 -0.506 -1.590", "H -1.378 -1.027 -0.152"], "the reactants' complex": ["F 0.374 1.119 -1.192", "Si 1.361 0.073 -0.494", "F 2.809 0.707 -0.811", "F 1.366 -1.265 -1.369", "C 1.192 -0.143 1.304", "F -1.894 -1.182 -2.557", "F -1.280 -0.989 -0.339", "O -2.272 1.125 0.887", "H 2.048 -0.728 1.677", "H 0.258 -0.660 1.555", "H 1.207 0.843 1.793", "H -1.609 -1.092 -1.544", "H -1.669 1.852 0.674", "H -1.892 0.340 0.416"], "saddle 1": ["F -1.361 -1.797 -1.841", "Si -1.093 -0.402 -1.044", "F -1.662 -0.817 0.397", "F -2.136 0.537 -1.822", "C 0.699 -0.105 -1.247", "F -1.033 1.709 0.196", "F 0.145 1.528 2.143", "O 1.290 -0.903 2.323", "H 1.076 0.727 -0.643", "H 1.238 -1.029 -0.980", "H 0.898 0.100 -2.312", "H 1.506 -1.160 1.415", "H -0.443 1.625 1.179", "H 0.875 -0.013 2.236"], "intermediate 1": ["F 1.121 -0.184 0.926", "Si 1.300 -0.237 -0.825", "F 1.129 1.402 -0.807", "F 1.650 -0.155 -2.493", "C -0.174 -1.361 -0.992", "F -2.775 1.297 0.517", "F 2.809 -0.845 -0.563", "O -0.899 1.079 2.087", "H -0.396 -1.630 -2.034", "H -1.063 -0.878 -0.555", "H 0.000 -2.285 -0.417", "H -0.130 0.626 1.661", "H -2.003 1.218 1.141", "H -0.570 1.952 2.355"], "saddle 2": ["F -0.058 -2.152 -1.112", "Si 0.308 -0.488 -1.071", "F 1.384 -0.682 -2.371", "F 1.554 -0.795 0.054", "C -1.150 -0.283 0.500", "F -0.973 -0.140 -2.128", "F 0.703 1.204 -1.032", "O 0.588 1.360 1.496", "H -1.090 -0.635 1.548", "H -1.848 0.567 0.448", "H -1.651 -1.121 0.002", "H 1.012 1.730 0.689", "H -0.073 0.515 0.974", "H 1.295 0.920 2.002"], "the products' complex": ["F 0.064 2.535 -2.522", "Si -0.131 1.244 -1.548", "F -1.432 1.182 -0.571", "F -0.973 0.436 -2.746", "C -0.677 -1.907 0.808", "F 0.727 2.050 -0.326", "F 0.999 0.071 -1.537", "O 1.636 0.810 2.007", "H -1.076 -2.792 1.324", "H -1.095 -1.853 -0.208", "H -0.954 -1.000 1.364", "H 0.419 -1.979 0.748", "H 1.174 -0.041 2.016", "H 1.319 1.244 1.192"], "saddle 3": ["F -1.312 -0.931 -1.930", "Si -0.032 -0.763 -0.809", "F 0.977 -0.304 -2.099", "F 0.450 -2.382 -0.950", "C -1.150 -0.955 0.719", "F -0.451 1.162 -0.765", "F 1.368 -0.396 0.240", "O 1.284 2.111 0.510", "H -1.045 -1.963 1.154", "H -0.899 -0.232 1.511", "H -2.214 -0.815 0.469", "H 0.401 1.807 -0.092", "H 0.989 2.471 1.367", "H 1.634 1.190 0.675"], "intermediate 2": ["F -2.197 -1.076 0.202", "Si -0.865 -0.025 0.407", "F -1.776 1.163 1.229", "F -0.529 -0.777 1.905", "C -1.070 0.779 -1.307", "F 0.249 -1.315 -0.300", "F 0.660 0.959 0.747", "O 2.475 -0.595 0.342", "H -2.088 1.189 -1.415", "H -0.364 1.608 -1.476", "H -0.926 0.050 -2.121", "H 1.914 0.220 0.642", "H 1.671 -1.153 0.011", "H 2.847 -1.026 1.134"], "saddle 4": ["F -1.458 2.788 1.574", "Si -0.731 1.426 0.840", "F -1.880 0.401 1.598", "F 0.309 1.247 2.195", "C 0.115 -0.223 -0.079", "F 0.433 2.446 0.098", "F -1.764 1.604 -0.516", "O 1.103 -2.426 -1.179", "H 0.547 0.268 -0.955", "H -0.807 -0.795 -0.216", "H 0.794 -0.528 0.723", "H 2.044 -2.279 -1.386", "H 0.662 -2.569 -2.037", "H 0.632 -1.361 -0.658"]}, "notes_on_the_results": {"doubts": ["The structures' own method gives a barrier 30 kJ/mol higher, so ωB97M-V's own saddle may lie elsewhere."]}, "run_times": ["search by a learned potential (OrbMol-v2) plus a model of solvation (14 atoms): 1,158 s on 16 vCPUs (AMD EPYC).", "convergence of saddles, with the descents to their ends, by B3LYP-D4 in C-PCM water, in PySCF, 8 runs (14 atoms): 123 to 628 s each on 4 vCPUs (AMD EPYC, Intel Xeon).", "relaxation of the lowest candidates by B3LYP-D4 in C-PCM water, in PySCF, 9 runs (2 to 14 atoms): 12 to 358 s each on 4 vCPUs (AMD EPYC, Intel Xeon).", "vibrations by B3LYP-D4 in C-PCM water, in PySCF, 8 runs (14 atoms): 83 to 183 s each on 16 vCPUs (AMD EPYC, Intel Xeon).", "def2-TZVPD single points in PySCF, in four functionals in SMD water, and in ωB97M-V also in C-PCM and a vacuum, 14 runs (2 to 14 atoms): 11 to 371 s each on 4 vCPUs (AMD EPYC, Intel Xeon).", "search by a learned potential (OrbMol-v2) plus a model of solvation, 5 runs (2 to 8 atoms): 11 to 308 s each on 4 vCPUs (AMD EPYC, Intel Xeon).", "vibrations by B3LYP-D4 in C-PCM water, in PySCF, 5 runs (2 to 8 atoms): 7 to 71 s each on 4 vCPUs (AMD EPYC)."]}